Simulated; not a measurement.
{"formula": "ZrPt2Zn2", "space_group": "P2_1/m", "property": "plasma frequency and Fermi velocity", "method": {"name": "r²SCAN", "program": "The DFT code and BoltzTraP2 26.3.1", "known_error": "In our tests on 28 metals, its plasma frequencies missed the measured ones by 13% in the median and were mostly too high, most of all in the magnets Fe and FeSn, at 1.7 and 2.6 times the measured."}, "notes": ["BoltzTraP2 interpolated the bands from 974 irreducible k-points. The sums over the Fermi surface are at 300 K, without spin–orbit coupling. The plasma frequency is Drude's, unscreened. All electrons are taken to have one mean free path λ, which isn't calculated. Correlations that make electrons heavier are left out."], "values": {"plasma_frequency_eV": 3.95, "rms_fermi_velocity_1e5_m_per_s": 5.29, "resistivity_times_mean_free_path_1e-16_ohm_m2": 18.0, "lowest_plasma_frequency_eV": 3.35, "highest_plasma_frequency_eV": 4.56, "resistivity_times_mean_free_path_along_best_axis_1e-16_ohm_m2": 13.6, "resistivity_times_mean_free_path_along_worst_axis_1e-16_ohm_m2": 24.2}, "structure": {"cell": {"a": 4.835, "b": 4.675, "c": 7.302, "beta": 106.33}, "sites": [["Zr", "2e", 0.0763, 0.25, 0.3052], ["Pt", "2e", 0.6652, 0.25, 0.4801], ["Pt", "2e", 0.8729, 0.25, 0.8982], ["Zn", "2e", 0.3099, 0.25, 0.7129], ["Zn", "2e", 0.4618, 0.25, 0.082]], "relaxed_in": "r²SCAN", "starting_structure": "a calculated one from the Alexandria database"}, "ground_state": {"method": "r²SCAN", "program": "dft", "energy_above_hull_meV_per_atom": 26, "magnetic_order": "none"}, "notes_on_the_results": {"notes": ["The plasma frequency is 4.56 eV along b, 3.85 at 6° from a and 3.35 at 6° from the normal to the ab plane, with a root mean square of 3.95. On their own k-mesh, these sums have 0.34 states per eV and atom at the Fermi level.", "The resistivity times λ is 13.6 × 10⁻¹⁶ Ω m² along b, 19.5 normal to the bc plane and 24.2 along c, with a harmonic mean of 18.0."]}, "run_times": {"this_property": ["r²SCAN single point with band energies, 5 runs (10 atoms, 288 k-points): from 11 s (bands at 144 k-points) to 18 s (bands at 974 k-points) on 16 vCPUs (AMD EPYC), summing to 74 s.", "BoltzTraP2, band interpolation and Boltzmann transport, 3 runs (10 atoms, 5 bands): from 3 s (144 irreducible k-points) to 6 s (974 irreducible k-points) on 4 vCPUs (AMD EPYC), summing to 13 s.", "Together these used 21 vCPU-minutes."]}}